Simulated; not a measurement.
{"formula": "RbEuTe2O8", "space_group": "C2/c", "property": "Mössbauer parameters", "of": {"nucleus": "151Eu"}, "method": {"name": "r²SCAN", "program": "dft", "known_error": "In our tests its isomer shifts missed 26 measured ones by 1.3 mm/s on average, of a range of 14."}, "notes": ["The parameters are for atoms at rest. Velocities are for the γ ray of 21.54 keV. The coupling is eQVzz, for the ground level's tabulated quadrupole moment Q of +903 mb (Stone, IAEA, INDC(NDS)-0833, 2021).", "The isomer shift is against EuF₃, from the density at the nucleus by a straight line that is fitted to the measured shifts of 26 sites. It spreads the shifts of Eu(II) about half as widely again as they are measured. For Eu(III) it has held only in oxides and a fluoride. Beside Cl and Br, r²SCAN left that ion partly divalent, and its shift 4 mm/s too low. We haven't compared this nucleus's calculated couplings with measured ones.", "Spin–orbit coupling is left out, which can move the gradients at and beside Eu and Te. In our tests it moved some heavy elements' by next to nothing, and Bi's in Bi₂Se₃ by over half.", "The gradients are those of the magnetic state, whose order, uneven filling of the orbitals or slight distortion can give a site a gradient or an asymmetry that the structure's symmetry forbids.", "The line was fitted to shifts from −13.6 to +0.8 mm/s, so one outside that range may be further off.", "The remaining notes are on the crystal's structure and ground state.", "r²SCAN puts Eu's filled 4f levels too high, which narrows the gap of a compound of divalent Eu or closes it, and its volume can be 5% too small. It also binds trivalent Eu too weakly, by about 0.6 eV for each Eu atom beyond its usual error, in our test against measurement.", "Beside the open 4f shell of trivalent Ce, Eu or Yb, the gap in r²SCAN usually opens at the 4f levels, and was 4 to 8 times too narrow in our tests on five oxides.", "r²SCAN can choose the wrong magnetic order, or give one to a crystal that really has none."], "caution": "The crystal's structure or ground state is in some doubt; see the notes after the results.", "structure": {"cell": {"a": 10.674, "b": 10.886, "c": 7.286, "beta": 129.05}, "sites": [["Rb", "4e", 0, 0.2004, 0.25], ["Eu", "4e", 0, 0.7861, 0.25], ["Te", "8f", 0.1897, 0.4888, 0.6959], ["O", "8f", 0.0229, 0.3927, 0.9713], ["O", "8f", 0.1294, 0.0813, 0.6869], ["O", "8f", 0.1822, 0.4313, 0.4321], ["O", "8f", 0.2258, 0.1596, 0.1436]], "relaxed_in": "r²SCAN", "starting_structure": "a guess, made by putting other elements into another crystal's structure, and relaxing or resizing it with learned potentials"}, "values": {"sites": {"Eu": {"isomer_shift_mm_per_s": 1.2, "quadrupole_coupling_mm_per_s": null}}}, "ground_state": {"method": "r²SCAN", "program": "dft", "energy_above_hull_meV_per_atom": 0, "magnetic_order": "ferromagnetic", "kind_of_order_is_decided_in_this_method": false}, "notes_on_the_results": {"notes": ["At Eu the calculation gives a quadrupole coupling eQVzz of −9.37 mm/s, from Vzz = −7.45 along b and η = 0.64, with Vzz in 10²¹ V/m².", "No quadrupole coupling is given as a value, since the f shell isn't half full, and this calculation can't be relied on for which of its orbitals are filled.", "No hyperfine field is given, since in our tests at Eu and Gd its contact part was 3 to 8 times the whole measured field.", "The remaining notes are on the crystal's structure and ground state.", "Its Eu has a moment of about 6 μB, which marks it as trivalent, or nearly so. The real trivalent ion has no moment in its ground state, since its orbital moment, which is left out here, cancels its spin. r²SCAN also puts its one empty majority-spin 4f level at or just above the Fermi level, which closes any real gap or makes it far too narrow.", "The magnetic order is undecided, since the lowest states are too close to rank with confidence.", "The gap depends on the order: in r²SCAN and on the same k-points, another state, with opposed spins and no net moment, has a gap that is 0.06 eV wider."]}, "run_times": {"this_property": ["r²SCAN single point with electric field gradients (24 atoms, 128 k-points, spin-polarised): 62 s on 16 vCPUs (AMD EPYC)."]}}